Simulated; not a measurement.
{"formula": "FeF3", "space_group": "Fd-3m", "property": "orbital make-up of the electronic states", "method": {"name": "r²SCAN+U (U = 2.5 eV on Fe), with Löwdin's projections of the states", "program": "our DFT code", "known_error": "In our tests on eleven compounds of Cr to Ni, VASP's U, which acts on other orbitals than our DFT code's, gave the d states 1 to 9 points more of the valence edge, in one made the lowest empty state another band's, and moved the d states' centre up by up to 0.4 eV and the anion's p down by up to 0.6 in the five where those were compared, while another choice of orbitals often changes a share by 10 to 60% of itself."}, "notes": ["Our DFT code projects the states on free atoms' orbitals, made orthogonal by Löwdin's method, and our own script averages over energy, so counts and shares are approximate.", "A shell's centre is the mean energy of the middle 80% of its filled states, over all its element's atoms, and its marks are the means around their 10% and 90% points. Its count includes its share of the bonds, so a formally empty shell has one too.", "What a shell has below the lowest energy that is counted, as in the 2s bands of N, O and F, is left out, so its count can be short.", "Energies are from the valence-band top, and states are counted down to −12 eV. A shell may have gaps between its marks, so its centre is a mean and needn't be a level. Weight in a distant band can pull a mark far out, and the centre too.", "The U lowers the filled states of the shell that it acts on and raises the empty ones, so these figures depend on its size.", "The shares of the highest filled and the lowest empty state are means over any states that are degenerate with them. Those within 0.3 eV can differ, since a flatter band nearby can outweigh that state.", "The rest of the states lies in shells that aren't named, such as most elements' outer s, or in no orbital, as between the atoms. Most metals' empty p shells aren't projected on, so their neighbours' counts and shares take in part of that weight.", "The remaining notes are on the crystal's structure and ground state.", "A real form can lie above another if it is made at high pressure or temperature. DFT can also misrank two forms, as r²SCAN puts rutile above anatase, and hcp Co above bcc.", "In our tests on five chlorides and bromides, the gap in r²SCAN with a U was up to 1.5 eV too narrow. We have tested no fluoride, whose gap may be several eV too narrow.", "r²SCAN+U can choose the wrong magnetic order, or give one to a crystal that really has none."], "caution": "The crystal's structure or ground state is in some doubt; see the notes after the results.", "structure": {"origin_choice": 2, "cell": {"a": 10.363}, "sites": [["Fe", "16c", 0, 0, 0], ["F", "48f", 0.3106, 0.125, 0.125]], "relaxed_in": "r²SCAN+U (U = 2.5 eV on Fe)", "starting_structure": "a measured one from the Crystallography Open Database"}, "values": {"filled_shells": {"Fe 3d": {"electrons_per_atom": 5.5, "centre_eV": -5.17, "lower_mark_eV": -6.7, "upper_mark_eV": -1.4}, "F 2p": {"electrons_per_atom": 5.7, "centre_eV": -2.34, "lower_mark_eV": -4.9, "upper_mark_eV": -1.0}}, "shares_within_0.3_eV_of_the_valence_band_top_percent": {"F 2p": 70, "Fe 3d": 28, "the rest": 2}, "shares_within_0.3_eV_of_the_conduction_band_bottom_percent": {"Fe 3d": 92, "F 2p": 7}, "shares_of_the_highest_filled_state_percent": {"F 2p": 70, "Fe 3d": 28, "the rest": 1}, "shares_of_the_lowest_empty_state_percent": {"Fe 3d": 94, "F 2p": 6}}, "ground_state": {"method": "r²SCAN+U", "program": "our DFT code", "energy_above_hull_meV_per_atom": 31, "magnetic_order": "antiferromagnetic"}, "notes_on_the_results": {"notes": ["The remaining notes are on the crystal's structure and ground state.", "The crystal lies 31 meV per atom above another structure of this formula, a measured one (COD 1000476) in space group R-3c.", "In its magnetic order, a distortion shifts atoms by up to 0.01 Å, which is averaged out in the structure that is given."]}, "run_times": {"this_property": ["Our DFT code, r²SCAN+U single point with density of states (32 atoms, 48 k-points, 384-point k-mesh for the density of states, spin-polarised): 97 s on 16 vCPUs (AMD EPYC)."]}}